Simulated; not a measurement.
{"formula": "VFe5", "space_group": "P4/mmm", "property": "magnetic moments under pressure", "method": {"name": "r²SCAN, from cells of slightly less and more volume with the shape and atoms relaxed, at 0 K", "program": "dft", "known_error": "In our tests of r²SCAN on three strongly magnetic metals, the net moment's fall with pressure was within 12% of the measured one in two of them, but three times too small in YFe₂, and in 29 crystals whose d ln m/d ln V was 1 or more, another meta-GGA found no magnetic order in half, and typically differed by a factor of two in the rest."}, "notes": ["The remaining notes are on the crystal's structure and ground state.", "r²SCAN puts the magnetic metals Cr, Fe and Co too low in energy beside many of their compounds, so one that has been made can seem unstable, most of all where that element is among its competing phases.", "r²SCAN can give a metal moments that are too large, or that the real one lacks, and can choose the wrong order."], "structure": {"cell": {"a": 2.906, "c": 8.483}, "sites": [["V", "1a", 0, 0, 0], ["Fe", "1d", 0.5, 0.5, 0.5], ["Fe", "2g", 0, 0, 0.3352], ["Fe", "2h", 0.5, 0.5, 0.1691]], "relaxed_in": "r²SCAN", "starting_structure": "a calculated one from the Alexandria database"}, "values": {"log_moment_slope_with_log_volume": 1.01, "hydrostatic_bulk_modulus_GPa": 157}, "ground_state": {"method": "r²SCAN", "program": "dft", "energy_above_hull_meV_per_atom": 25, "magnetic_order": "ferrimagnetic"}, "notes_on_the_results": {"notes": ["With 2% less and more volume (steps of 0.02 in ln V), and the shape and atoms relaxed, in the same magnetic order, the pressure changes by +3.26 and −3.03 GPa, which is a bulk modulus of 157 GPa. Each 1% of volume changes a by 0.33% and c by 0.34%.", "The integral of the spin density's size, which is 2.66 μB per atom, changes by −2.08% when squeezed and by +1.95% when stretched, so d ln m/d ln V is 1.01. The net moment changes by −0.110 and +0.099 μB per formula unit."]}, "run_times": {"this_property": ["r²SCAN relaxation in a fixed cell, 5 runs (6 atoms, 1,152 k-points, spin-polarised): from 7 s to 12 s (both of those: 1 step) on 16 vCPUs, summing to 48 s."]}}